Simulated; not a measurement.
{"material": "amorphous Ge₂₉Se₄₆S₂₅", "nominal_atomic_percent": {"Ge": 29.0, "S": 25.0, "Se": 46.0}, "how_its_cells_were_made": "A learned potential (a NEP) cooled 6 melts of about 100 atoms (starting temperature 1200 K) at 0.7 K/ps, under 0.3 GPa, and another, PET-MAD, annealed them. VASP, in r²SCAN+rVV10 without spin, then relaxed each glass's atoms and volume at 0 K. The melts were cooled under a load, which was chosen to bring six trial glasses near their measured densities. So fast a quench leaves more disorder than a real glass has, and the composition may really crystallise or unmix.", "cell": "Number 4 of 6. One cell's values scatter about the glass's.", "atoms_in_the_cell": {"Ge": 29, "S": 25, "Se": 46}, "structure": {"method": "A learned potential's quench, last relaxed in r²SCAN+rVV10 by our DFT code.", "cubic_cell_side_angstrom": 14.19, "positions_angstrom": {"Ge": [[5.99, 8.32, 5.83], [13.4, 8.16, 12.25], [11.94, 0.54, 3.75], [1.44, 3.16, 2.6], [3.01, 4.38, 13.81], [3.4, 13.93, 8.39], [10.06, 13.49, 10.97], [14.14, 9.33, 8.87], [2.1, 6.37, 10.94], [5.99, 6.03, 0.27], [12.43, 9.34, 1.1], [4.84, 3.88, 2.51], [10.19, 3.5, 5.55], [2.91, 11.02, 0.74], [2.48, 8.45, 6.18], [7.36, 1.99, 4.32], [8.79, 11.39, 8.53], [9.52, 8.64, 6.33], [10.59, 3.26, 2.1], [4.01, 10.16, 3.41], [4.78, 2.27, 8.75], [8.62, 13.95, 2.59], [0.06, 6.19, 7.61], [7.89, 5.89, 11.58], [11.21, 9.03, 3.85], [3.15, 12.66, 11.83], [1.91, 0.06, 0.36], [0.46, 0.34, 6.47], [12.14, 12.61, 8.33]], "S": [[5.25, 2.09, 3.79], [0.15, 9.87, 11.02], [12.25, 1.82, 1.9], [3.8, 6.43, 0.09], [10.15, 5.48, 11.53], [0.06, 8.57, 0.11], [10.45, 4.64, 0.41], [9.81, 1.3, 9.9], [12.99, 10.19, 3.1], [5.06, 0.67, 7.18], [2.74, 1.59, 9.43], [10.08, 12.85, 7.44], [4.17, 7.06, 5.68], [8.53, 2.1, 2.3], [6.79, 4.55, 12.96], [1.02, 12.22, 0.77], [10.76, 1.33, 5.45], [6.52, 5.32, 2.36], [2.77, 9.11, 1.88], [7.94, 3.48, 5.8], [2.76, 10.45, 5.22], [11.43, 7.7, 5.63], [4.47, 2.94, 0.53], [1.89, 12.92, 7.14], [12.87, 7.52, 8.73]], "Se": [[13.06, 4.1, 7.64], [7.33, 13.31, 0.71], [5.75, 9.57, 7.85], [11.05, 8.6, 12.47], [3.52, 10.47, 12.73], [4.04, 14.15, 13.43], [10.86, 4.89, 3.78], [13.07, 0.62, 8.2], [5.29, 5.92, 8.98], [4.4, 12.36, 9.84], [0.86, 13.25, 11.5], [6.37, 1.92, 10.46], [1.93, 5.31, 8.63], [6.24, 9.54, 3.83], [10.72, 12.94, 2.65], [4.97, 4.21, 7.43], [0.62, 7.16, 5.47], [7.63, 5.75, 9.25], [10.79, 7.8, 1.88], [10.36, 3.58, 12.57], [13.24, 10.84, 7.22], [7.23, 8.13, 11.98], [8.2, 12.05, 10.75], [9.53, 10.44, 4.78], [0.78, 4.01, 0.49], [11.29, 10.63, 13.64], [2.8, 4.02, 11.54], [7.93, 1.05, 8.84], [9.64, 9.19, 8.64], [8.36, 0.75, 13.55], [2.29, 9.1, 8.46], [7.56, 13.86, 4.71], [4.42, 12.16, 2.2], [10.74, 4.44, 7.63], [11.97, 12.15, 10.62], [7.17, 8.06, 0.14], [10.54, 14.15, 13.19], [6.83, 11.51, 7.16], [2.16, 0.9, 2.56], [0.6, 1.02, 12.81], [13.94, 5.96, 11.79], [7.92, 6.94, 5.85], [1.54, 2.41, 5.95], [13.7, 13.4, 4.58], [2.93, 4.78, 3.51], [14.1, 3.25, 4.47]]}}, "density": {"method": "The volume that VASP's r²SCAN+rVV10 gave after the learned potential's quench.", "known_error": "It was about 4% under the measured density in 32 chalcogenide glasses and films.", "g_per_cm3": 3.8}, "thermal_conductivity": {"method": "Calculated by the harmonic theory of Allen and Feldman, in r²SCAN+rVV10 without spin, by our plane-wave PAW DFT code. That relaxed the cell's atoms again at its volume, to 0.003 eV/Å, and found its force constants by perturbation theory, at 300 eV and Γ. They were interpolated to 4×4×4 wavevectors, with the long-ranged forces of the Born charges. A mode's diffusivity sums its couplings to the others by the heat flux, and we gave that sum's delta function a Gaussian's standard deviation of 0.48 meV, which is four spacings of the lower half of the modes. The modes have Bose–Einstein statistics, and the structure is frozen at every temperature. Anharmonicity, the long free paths of sound waves, any electrons' heat and a film's interfaces are left out.", "known_error": "It usually reads low, and it failed its check on changes. For about 35 chalcogenide glasses and films at room temperature, it gave a median of about 0.75 of the measured value, and 0.6 to 1.15 for eight in ten. Most bulk selenides read about 0.7, as did Ge₂Sb₂Te₅, the best-measured film, while one laboratory's films and two Te-rich glasses mostly read high. It followed the changes among bulk Ge–Ga–Se glasses, but among like tellurides it did worse than assuming none. Other temperatures are unchecked, and many such glasses soften or crystallise below 600 K.", "at_300_k_w_per_m_k": 0.148, "along_x_y_and_z_at_300_k_w_per_m_k": [0.148, 0.113, 0.182], "by_temperature_w_per_m_k": {"100 K": 0.129, "150 K": 0.139, "200 K": 0.144, "250 K": 0.146, "300 K": 0.148, "400 K": 0.149, "500 K": 0.15, "600 K": 0.15}}, "dielectric_response": {"method": "Perturbation theory in r²SCAN+rVV10 by our DFT code, on one shifted k-point, with the ions' part from the harmonic modes at Γ. One soft mode can dominate that part in a cell.", "known_error": "These weren't checked against measurements, and defect levels in a quenched cell's gap can inflate them. In 99 chalcogenide cells the electronic constant was a median 6% above that of a method in VASP, and the static one 9%.", "electronic_dielectric_constant": 5.73, "static_dielectric_constant": 7.63, "mean_born_charges_e": {"Ge": 2.45, "S": -1.38, "Se": -0.8}}, "run_times": ["r²SCAN+rVV10 relaxation, perturbation theory with a field and Allen–Feldman sums in our DFT code (100 atoms): 583 s on 16 vCPUs (AMD EPYC)."]}